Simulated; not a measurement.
{"formula": "Mn2CoInC", "space_group": "P4/mmm", "property": "orbital make-up of the electronic states", "method": {"name": "r²SCAN, with Löwdin's projections of the states", "program": "our DFT code", "known_error": "In our tests on 61 crystals, our DFT code and VASP agreed within 0.05 eV on a centre and 1 point on a share nine times in ten, but another choice of orbitals often changes a share by 10 to 60% of itself, and typically moves a centre by 0.1 eV, or by 0.3 for an early metal's d and 0.7 for a metal's p."}, "notes": ["Our DFT code projects the states on free atoms' orbitals, made orthogonal by Löwdin's method, and our own script averages over energy, so counts and shares are approximate.", "A shell's centre is the mean energy of the middle 80% of its filled states, over all its element's atoms, and its marks are the means around their 10% and 90% points. Its count includes its share of the bonds, so a formally empty shell has one too.", "Energies are from the Fermi level, and states are counted down to −12 eV, or −17 for In 5s, In 5p and C 2p. A shell may have gaps between its marks, so its centre is a mean and needn't be a level. Weight in a distant band can pull a mark far out, and the centre too.", "Densities of states are of both spins, and are converged to about 5%, except beside narrow peaks and in dips. Those at the Fermi level are averaged over about 0.1 eV, so beside a steep edge they take in its tail.", "The rest of the states lies in shells that aren't named, such as most elements' outer s, or in no orbital, as between the atoms. Most metals' empty p shells aren't projected on, so their neighbours' counts and shares take in part of that weight.", "These states are calculated without spin–orbit coupling, which would split In 5p.", "The remaining notes are on the crystal's structure and ground state.", "r²SCAN puts the magnetic metals Cr, Fe and Co too low in energy beside many of their compounds, so one that has been made can seem unstable, most of all where that element is among its competing phases.", "r²SCAN can give a metal moments that are too large, or that the real one lacks, and can choose the wrong order.", "r²SCAN's large moments on Mn made several metals' volumes over 5% too large in our tests."], "structure": {"cell": {"a": 4.053, "c": 3.882}, "sites": [["Mn", "2e", 0, 0.5, 0.5], ["Co", "1a", 0, 0, 0], ["In", "1c", 0.5, 0.5, 0], ["C", "1b", 0, 0, 0.5]], "relaxed_in": "r²SCAN", "starting_structure": "a calculated one from the Alexandria database"}, "values": {"filled_shells": {"Mn 3d": {"electrons_per_atom": 5.6, "centre_eV": -3.06, "lower_mark_eV": -5.3, "upper_mark_eV": -1.1}, "Co 3d": {"electrons_per_atom": 7.7, "centre_eV": -2.38, "lower_mark_eV": -4.7, "upper_mark_eV": -0.7}, "In 5s": {"electrons_per_atom": 1.3, "centre_eV": -7.12, "lower_mark_eV": -8.4, "upper_mark_eV": -3.7}, "In 5p": {"electrons_per_atom": 2.7, "centre_eV": -3.56, "lower_mark_eV": -7.2, "upper_mark_eV": -1.2}, "C 2p": {"electrons_per_atom": 3.6, "centre_eV": -4.97, "lower_mark_eV": -7.1, "upper_mark_eV": -1.9}}, "states_at_the_fermi_level_per_eV_per_atom": 0.37, "mean_states_per_eV_per_atom_in_ranges_from_the_fermi_level": {"−1.5 to 0 eV": 0.57, "−0.3 to 0 eV": 0.43, "0 to 0.3 eV": 0.43, "0 to 1.5 eV": 0.69}, "shares_at_the_fermi_level_percent": {"Mn 3d": 36, "Co 3d": 36, "C 2p": 13, "In 5p": 7, "In 5s": 2, "the rest": 6}, "states_at_the_fermi_level_per_eV_per_atom_of_its_element": {"Mn 3d": 0.33, "Co 3d": 0.66, "In 5s": 0.044, "In 5p": 0.13, "C 2p": 0.24}}, "ground_state": {"method": "r²SCAN", "program": "our DFT code", "energy_above_hull_meV_per_atom": 109, "magnetic_order": "ferromagnetic"}, "notes_on_the_results": {"notes": ["Within 1.5 eV of the Fermi level the density of states, per eV and atom and averaged over about 0.1 eV, is highest (0.93) at +1.00 eV. Within 1.5 eV of the Fermi level it is lowest (0.37) at the Fermi level."]}, "run_times": {"this_property": ["Our DFT code, r²SCAN single point with density of states (5 atoms, 9×9×9 k-mesh, 4,352-point k-mesh for the density of states, spin-polarised): 18 s on 16 vCPUs (AMD EPYC)."]}}